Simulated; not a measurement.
{"formula": "Rb2SeS3", "space_group": "C2/c", "property": "spin–orbit splittings at the band edges", "method": {"name": "r²SCAN with spin–orbit coupling", "program": "dft", "known_error": "In our tests on 11 semiconductors with no atom heavier than tellurium, r²SCAN's split-off energies were typically 5% under the measured ones (in Carrier and Wei, arXiv:cond-mat/0403409), while its gaps are usually too narrow, and its spin splittings have had only one test against measurement (Sakano et al., arXiv:1205.3005)."}, "notes": ["The bands, and so the gap, were made self-consistent with spin–orbit coupling, with no atom moved.", "The crystal has an inversion, which with time reversal keeps every level twofold, so no band's spins are split.", "Coordinates of k are in the reciprocal axes of the conventional cell.", "The remaining notes are on the crystal's structure and ground state.", "The gap in r²SCAN+rVV10 is typically 20 to 30% too narrow, by our tests."], "values": {"r²SCAN_gap_without_the_coupling_eV": 1.2, "r²SCAN_gap_with_the_coupling_eV": 1.2, "valence_top_at": "zone-boundary point k = (0.5, 0.5, 0)", "conduction_bottom_at": "Γ", "valence_spin_splitting_meV": 0, "valence_spin_splitting_coefficient_α_eV_Å": 0, "conduction_spin_splitting_meV": 0, "conduction_spin_splitting_coefficient_α_eV_Å": 0}, "structure": {"cell": {"a": 11.374, "b": 6.278, "c": 10.906, "beta": 119.99}, "sites": [["Rb", "8f", 0.166, 0.157, 0.1141], ["Se", "4e", 0, 0.4533, 0.25], ["S", "4e", 0, 0.8032, 0.25], ["S", "8f", 0.176, 0.3306, 0.5106]], "relaxed_in": "r²SCAN+rVV10", "starting_structure": "a calculated one from the Alexandria database"}, "ground_state": {"method": "r²SCAN+rVV10", "program": "dft", "energy_above_hull_meV_per_atom": 54, "magnetic_order": "none"}, "notes_on_the_results": {"notes": ["Without the coupling, neither edge is a threefold level that lies clear of the other bands, so no split-off energy is given."]}, "run_times": {"this_property": ["r²SCAN single point, 2 runs (12 atoms): 12 s (30 k-points) and 27 s (120 k-points) on 4 vCPUs (Intel Xeon).", "r²SCAN single point with band energies (12 atoms, 30 k-points, bands at 89 k-points): 13 s on 16 vCPUs (Intel Xeon).", "r²SCAN single point with band energies, 2 runs (12 atoms, 30 k-points): 18 s (bands at 15 k-points) and 28 s (bands at 42 k-points) on 4 vCPUs (Intel Xeon).", "r²SCAN+SOC single point with band energies (12 atoms, 30 k-points, with a search for the band edges over many further k-points): 16 s on 16 vCPUs (Intel Xeon).", "Together these used 13 vCPU-minutes."]}}